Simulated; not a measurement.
{"conductor": "RuAl (CsCl type)", "space_group": "Pm-3m (221)", "shape": "a free-standing (111) film with both faces ending in Al", "atoms_in_the_bare_cut's_repeat": "Al18Ru17", "nominal_thickness_nm_at_r²SCAN's_lattice": 3.01, "series": ["The (111) films of RuAl (CsCl type) with both faces ending in Al", "Conductors' bare films of about 3 nm in thickness"], "about": "The ballistic conductance counts the channels that are open along the current, with the atoms at rest. It's the most that this perfect periodic structure could pass, with ideal contacts, and isn't a resistivity: a real line conducts far less once it's longer than a mean free path, and roughness can scatter its surface's states most.", "method": "Plane-wave PAW DFT in VASP, in r²SCAN, PBEsol, RPBE and PBEsol+SOC, at 450 eV, with the datasets Al and Ru_pv, about 15 Å of vacuum and no dipole correction. The structure is r²SCAN's, and in PBEsol and RPBE it's scaled evenly to that method's own bulk volume, without being relaxed again. PBEsol+SOC adds spin–orbit coupling to PBEsol's converged potential, without further self-consistency. The self-consistent run, which gives the work function, has a Gaussian smearing of 0.06 eV, and k-points that span 60 Å or more. In its fixed potential we took the bands and their slopes at 52 k-points in r²SCAN. Our own script then continued each level linearly across its cell of that mesh, found the chemical potential at 300 K, and averaged the number of open channels over the electrons' energies. The bulk's values are calculated likewise, along the same direction. The nominal thickness is that of a layer that holds the conductor's atoms at the bulk's mean volume for an atom. The excess energy is at 0 K, over as much of the bulk crystal as its atoms make, with the rest as Al metal. That is a lower bound, as the conductor may form a richer compound before it can stand beside that element. 1 fΩ m² is 10⁻¹⁵ Ω m², and one quantum is 77.5 µS.", "structure_found_by": "It's a flat cut through the crystal. It keeps r²SCAN's bulk lattice along its plane, in the shortest repeat. PBEsol relaxed all its atoms, both as cut and from a shaken start with no symmetry. The shaken one ended no lower, to within 10 meV, so r²SCAN then relaxed the other. Longer repeats and other packings weren't searched, so it needn't be the lowest form, and a real film might reconstruct or break up. r²SCAN's relaxation has 0.1 eV of smearing, and k-points that span 40 Å or more. With those it also tried a start with parallel moments and one with mixed signs. No moment of 0.1 μB stayed that lowers the cell by 3 meV, so the final runs start with no spin.", "tests": "Our sums gave free electrons' exact conductance within 1% in one, two and three dimensions, but they can miscount at a node or a small gap, usually upwards, unless the mesh there is very fine. Several metals' bulk conductances are within about 1% of those that a second code, our DFT code, gave by another method, and CoSi's and CuAl2's within 3%. A finer mesh moved most tested bulks' by at most about 1%. In seven films, of Cu, Ru, Mo, NiAl, MoP, CoSi and NbAs, a cutoff of 600 eV, 5 Å more vacuum, denser k-points or a finer mesh for the bands moved r²SCAN's conductance by at most 1.1%, its excess energy by 0.4% and its work function by 0.03 eV (0.7%). ", "lab_check": "The conductance hasn't been checked against measurements. The work functions missed our check, on 24 clean faces of ten elements, in films of 1.5 nm or more, against Derry, Kern and Worth's recommended values (as arXiv:1902.07811 quotes them). On average r²SCAN's were 0.28 eV (5.9%) off, PBEsol's 0.20 eV (4.2%) and RPBE's 0.41 eV (8.7%), mostly too low, where our mark was 5%. Their changes between faces were 38 to 43% off, against a mark of 35%, though about 89% had the right sign.", "results": {"r²SCAN": {"ballistic_conductance_along": {"[10-1]": {"in_quanta_of_2e2_over_h_per_nm_of_width": 34.7, "per_area_of_the_cross_section_per_fOhm_m2": 0.892, "the_bulk's_per_fOhm_m2": 1.36, "over_the_bulk's": 0.656, "quanta_with_the_chemical_potential_shifted_by_eV": {"-0.2": 39.3, "-0.1": 36.5, "+0.1": 31.9, "+0.2": 28.6}}, "[1-21]": {"in_quanta_of_2e2_over_h_per_nm_of_width": 34.2, "per_area_of_the_cross_section_per_fOhm_m2": 0.88, "the_bulk's_per_fOhm_m2": 1.37, "over_the_bulk's": 0.643, "quanta_with_the_chemical_potential_shifted_by_eV": {"-0.2": 38.2, "-0.1": 35.8, "+0.1": 31.4, "+0.2": 28.2}}}, "density_of_states_at_the_chemical_potential_per_eV_and_atom_of_the_conductor": 0.828, "the_bulk's_density_of_states": 0.773, "work_function_eV": 4.55, "excess_energy_eV_per_atom": 0.11, "excess_energy_per_nominal_surface_J_m2": 2.0}, "PBEsol": {"lengths_scaled_by": 0.9978, "ballistic_conductance_along": {"[10-1]": {"in_quanta_of_2e2_over_h_per_nm_of_width": 34.5, "per_area_of_the_cross_section_per_fOhm_m2": 0.889, "the_bulk's_per_fOhm_m2": 1.37, "over_the_bulk's": 0.648, "quanta_with_the_chemical_potential_shifted_by_eV": {"-0.2": 39.6, "-0.1": 36.0, "+0.1": 32.8, "+0.2": 28.0}}, "[1-21]": {"in_quanta_of_2e2_over_h_per_nm_of_width": 34.3, "per_area_of_the_cross_section_per_fOhm_m2": 0.882, "the_bulk's_per_fOhm_m2": 1.37, "over_the_bulk's": 0.642, "quanta_with_the_chemical_potential_shifted_by_eV": {"-0.2": 39.0, "-0.1": 35.6, "+0.1": 32.4, "+0.2": 27.9}}}, "density_of_states_at_the_chemical_potential_per_eV_and_atom_of_the_conductor": 0.84, "the_bulk's_density_of_states": 0.794, "work_function_eV": 4.55, "excess_energy_eV_per_atom": 0.114, "excess_energy_per_nominal_surface_J_m2": 2.09}, "RPBE": {"lengths_scaled_by": 1.0125, "ballistic_conductance_along": {"[10-1]": {"in_quanta_of_2e2_over_h_per_nm_of_width": 34.0, "per_area_of_the_cross_section_per_fOhm_m2": 0.863, "the_bulk's_per_fOhm_m2": 1.33, "over_the_bulk's": 0.65, "quanta_with_the_chemical_potential_shifted_by_eV": {"-0.2": 39.5, "-0.1": 35.8, "+0.1": 31.9, "+0.2": 27.3}}, "[1-21]": {"in_quanta_of_2e2_over_h_per_nm_of_width": 33.6, "per_area_of_the_cross_section_per_fOhm_m2": 0.854, "the_bulk's_per_fOhm_m2": 1.33, "over_the_bulk's": 0.641, "quanta_with_the_chemical_potential_shifted_by_eV": {"-0.2": 39.0, "-0.1": 35.3, "+0.1": 31.6, "+0.2": 27.2}}}, "density_of_states_at_the_chemical_potential_per_eV_and_atom_of_the_conductor": 0.905, "the_bulk's_density_of_states": 0.855, "work_function_eV": 4.39, "excess_energy_eV_per_atom": 0.095, "excess_energy_per_nominal_surface_J_m2": 1.69}, "PBEsol+SOC": {"lengths_scaled_by": 0.9978, "ballistic_conductance_along": {"[10-1]": {"in_quanta_of_2e2_over_h_per_nm_of_width": 33.4, "per_area_of_the_cross_section_per_fOhm_m2": 0.862, "the_bulk's_per_fOhm_m2": 1.34, "over_the_bulk's": 0.645, "quanta_with_the_chemical_potential_shifted_by_eV": {"-0.2": 38.4, "-0.1": 34.4, "+0.1": 31.5, "+0.2": 27.8}}, "[1-21]": {"in_quanta_of_2e2_over_h_per_nm_of_width": 33.2, "per_area_of_the_cross_section_per_fOhm_m2": 0.855, "the_bulk's_per_fOhm_m2": 1.34, "over_the_bulk's": 0.638, "quanta_with_the_chemical_potential_shifted_by_eV": {"-0.2": 38.1, "-0.1": 34.2, "+0.1": 31.3, "+0.2": 27.6}}}, "density_of_states_at_the_chemical_potential_per_eV_and_atom_of_the_conductor": 0.832, "the_bulk's_density_of_states": 0.787}}, "agreement_on_the_conductance_per_area": {"[10-1]": {"range_across_methods_as_percent_of_their_mean": 4, "it_is": "below the bulk's in every method"}, "[1-21]": {"range_across_methods_as_percent_of_their_mean": 3, "it_is": "below the bulk's in every method"}}, "inside_the_film": {"about": "In r²SCAN. The shares of the conductance along [10-1] weigh each state by its projections on the atoms' spheres, which favour d orbitals.", "layers": 35, "spacings_of_the_top_layers_in_the_bulk_and_here_A": [[0.861, 0.653], [0.861, 0.928], [0.861, 0.865]], "percent_of_the_conductance_by_layer_from_the_top": [["Al", 0.7], ["Ru", 6.5], ["Al", 0.2], ["Ru", 4.6], ["Al", 0.2], ["Ru", 5.1], ["Al", 0.1], ["Ru", 5.6], ["Al", 0.2], ["Ru", 6.1], ["Al", 0.2], ["Ru", 5.7], ["Al", 0.2], ["Ru", 5.4], ["Al", 0.2], ["Ru", 5.9], ["Al", 0.2], ["Ru", 6.2], ["Al", 0.2], ["Ru", 5.9], ["Al", 0.2], ["Ru", 5.3], ["Al", 0.2], ["Ru", 5.6], ["Al", 0.2], ["Ru", 6.1], ["Al", 0.2], ["Ru", 5.6], ["Al", 0.1], ["Ru", 5.1], ["Al", 0.2], ["Ru", 4.6], ["Al", 0.2], ["Ru", 6.5], ["Al", 0.7]], "surface_states": {"about": "States with over three quarters of their weight within 5 Å of the outermost atoms. We haven't tested which of them are topological.", "percent_of_the_conductance": 4, "percent_of_the_atoms_that_lie_there": 34}}, "structure_in_r²SCAN": {"repeat_A": [[4.2186, 0.0, 0.0], [2.1093, 3.6534, 0.0]], "currents'_directions": {"[10-1]": [1.0, 0.0, 0.0], "[1-21]": [0.0, -1.0, 0.0]}, "atoms_A": [["Al", 4.219, 2.436, 7.669], ["Ru", 0.0, 0.0, 8.322], ["Al", 2.109, 1.218, 9.25], ["Ru", 4.219, 2.436, 10.116], ["Al", 0.0, 0.0, 10.941], ["Ru", 2.109, 1.218, 11.805], ["Al", 4.219, 2.436, 12.68], ["Ru", 0.0, 0.0, 13.545], ["Al", 2.109, 1.218, 14.39], ["Ru", 4.219, 2.436, 15.263], ["Al", 0.0, 0.0, 16.125], ["Ru", 2.109, 1.218, 16.978], ["Al", 4.219, 2.436, 17.845], ["Ru", 0.0, 0.0, 18.708], ["Al", 2.109, 1.218, 19.564], ["Ru", 4.219, 2.436, 20.428], ["Al", 0.0, 0.0, 21.29], ["Ru", 2.109, 1.218, 22.15], ["Al", 4.219, 2.436, 23.01], ["Ru", 0.0, 0.0, 23.872], ["Al", 2.109, 1.218, 24.736], ["Ru", 4.219, 2.436, 25.592], ["Al", 0.0, 0.0, 26.455], ["Ru", 2.109, 1.218, 27.322], ["Al", 4.219, 2.436, 28.175], ["Ru", 0.0, 0.0, 29.037], ["Al", 2.109, 1.218, 29.91], ["Ru", 4.219, 2.436, 30.755], ["Al", 0.0, 0.0, 31.62], ["Ru", 2.109, 1.218, 32.495], ["Al", 4.219, 2.436, 33.359], ["Ru", 0.0, 0.0, 34.184], ["Al", 2.109, 1.218, 35.05], ["Ru", 4.219, 2.436, 35.978], ["Al", 0.0, 0.0, 36.631]]}, "run_times": ["r²SCAN relaxation of a bulk crystal, in VASP, 3 runs (1 to 2 atoms): 12 to 28 s each on 16 vCPUs (AMD EPYC).", "r²SCAN bands of a bulk crystal, in VASP (2 atoms): 431 s on 16 vCPUs (Intel Xeon).", "PBEsol relaxation of a bulk crystal, in VASP, 4 runs (1 to 2 atoms): 6 to 12 s each on 16 vCPUs (AMD EPYC, Intel Xeon).", "PBEsol bands of a bulk crystal, in VASP (2 atoms): 132 s on 16 vCPUs (Intel Xeon).", "RPBE relaxation of a bulk crystal, in VASP, 4 runs (1 to 2 atoms): 6 to 16 s each on 16 vCPUs (AMD EPYC).", "RPBE bands of a bulk crystal, in VASP (2 atoms): 176 s on 16 vCPUs (Intel Xeon).", "PBEsol bands with spin–orbit coupling of a bulk crystal, in VASP (2 atoms): 924 s on 16 vCPUs (AMD EPYC).", "PBEsol relaxation of a film, in VASP, 2 runs (35 atoms): 1,065 to 4,748 s each on 32 vCPUs (Intel Xeon).", "r²SCAN relaxation of a film, in VASP (35 atoms): 1,553 s on 32 vCPUs (AMD EPYC).", "r²SCAN single point of a film, in VASP, 2 runs (35 atoms): 2,123 to 2,284 s each on 32 vCPUs (AMD EPYC).", "r²SCAN bands of a film, in VASP (35 atoms): 2,028 s on 32 vCPUs (AMD EPYC).", "r²SCAN single point of a bulk crystal, in VASP, 2 runs (1 to 2 atoms): 20 to 91 s each on 16 vCPUs (AMD EPYC).", "PBEsol bands of a film, in VASP (35 atoms): 1,492 s on 32 vCPUs (Intel Xeon).", "PBEsol single point of a bulk crystal, in VASP, 2 runs (1 to 2 atoms): 5 to 25 s each on 16 vCPUs (AMD EPYC, Intel Xeon).", "RPBE bands of a film, in VASP (35 atoms): 1,247 s on 32 vCPUs (Intel Xeon).", "RPBE single point of a bulk crystal, in VASP, 2 runs (1 to 2 atoms): 37 to 47 s each on 16 vCPUs (AMD EPYC).", "PBEsol bands with spin–orbit coupling of a film, in VASP (35 atoms): 5,041 s on 32 vCPUs (AMD EPYC)."]}